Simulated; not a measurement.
{"formula": "Na2SrMnI6", "space_group": "R3", "property": "refractive index and optical absorption", "method": {"name": "r²SCAN+U+rVV10 by independent particles, moved to HSE06's gap, without excitons, local fields, phonons or spin–orbit coupling", "program": "dft", "known_error": "We have no test on magnets, and in our tests on 54 other crystals with direct gaps over 1.2 eV, it missed the refractive index measured below the gap by 3% on average."}, "notes": ["In a magnet one shift for all transitions is crude, and those within an ion's own shell, which colour many such crystals, are missing. If p, d or f levels of I form a band edge, spin–orbit coupling mixes them, which can brighten a weak or forbidden transition, though not one that parity forbids.", "Spin–orbit coupling, which is left out, narrows the band gap by an estimated 0.27 eV, and may move the onsets by as much.", "The onsets share the error of HSE06's gap. We have no test on such salts of divalent manganese, and in our tests on ten ionic halides without moments, to which it gave 4 to 6 eV, HSE06 was 1.1 to 2.6 eV narrower than the measured band gap.", "The remaining notes are on the crystal's structure and ground state.", "In our tests on five chlorides and bromides, the gap in r²SCAN with a U was up to 1.5 eV too narrow.", "With spin–orbit coupling a gap in r²SCAN+U+rVV10 is usually too narrow, so it needn't be nearer the real one than the gap without.", "r²SCAN+U+rVV10 can choose the wrong magnetic order, or give one to a crystal that really has none."], "caution": "The crystal's structure or ground state is in some doubt; see the notes after the results.", "structure": {"cell": {"a": 7.802, "c": 21.355}, "sites": [["Na", "3a", 0, 0, 0], ["Na", "3a", 0, 0, 0.4944], ["Sr", "3a", 0, 0, 0.1869], ["Mn", "3a", 0, 0, 0.6834], ["I", "9b", 0.0108, 0.3599, 0.4243], ["I", "9b", 0.0323, 0.6642, 0.2655]], "relaxed_in": "r²SCAN+U+rVV10 (U = 1.7 eV on Mn)", "starting_structure": "a calculated one from the Alexandria database"}, "values": {"refractive_index_at_long_wavelengths": 1.93, "electronic_permittivity": 3.73, "refractive_index_at_589_nm": 1.99, "birefringence_at_long_wavelengths": 0.003, "birefringence_at_589_nm": 0.004, "abbe_number": 22, "onset_of_direct_absorption_at_1_per_μm_eV": 4.49, "onset_above_band_gap_eV": 0.06, "onset_of_direct_absorption_at_10_per_μm_eV": 4.69, "direct_absorption_at_589_nm_per_μm": 0, "efficiency_of_an_ideal_solar_cell_0.5_μm_thick_by_direct_absorption_percent": 0.0}, "ground_state": {"method": "r²SCAN+U+rVV10", "program": "dft", "energy_above_hull_meV_per_atom": 48, "magnetic_order": "antiferromagnetic", "kind_of_order_is_decided_in_this_method": false}, "notes_on_the_results": {"notes": ["Every transition is moved up by 0.62 eV, which makes the least direct gap 4.47 eV, as in HSE06. The band gap in HSE06 is 4.43 eV, and without phonons nothing is absorbed between the two.", "The transition across r²SCAN+U+rVV10's least direct gap is weak: its Kane energy 2|p|²/m is 0.02 eV, as a mean over polarisations (0.02 across c and 0.01 along c). The first transition at that point whose mean Kane energy is 1 eV or more lies 0.87 eV higher.", "The polarisations' onsets lie close together: their spread, from where one reaches 1 per μm to where all do, is 0.04 eV.", "Up to 11 eV, the mean ε₂, smoothed by 0.1 eV, has a peak of 6.8 at 6.9 eV.", "The remaining notes are on the crystal's structure and ground state.", "The magnetic order is undecided, since the lowest states are too close to rank with confidence. The spins lie 7.8 Å or more apart and hardly couple, so they would be paramagnetic at all but the lowest temperatures.", "The gap depends on the order: in r²SCAN+U+rVV10 and on the same k-points, another state, with a net moment of 5.0 μB per formula unit, has a gap that is 0.06 eV narrower.", "The ground state's band edges weren't searched for again with spin–orbit coupling, so its gap with that may be too wide."]}, "run_times": {"this_property": ["HSE06 single point with band energies (20 atoms, 16 k-points, bands at 4 k-points, spin-polarised): 3.2 min on 32 vCPUs (Intel Xeon).", "r²SCAN+U+rVV10 single point with independent-particle optics (20 atoms, 50 k-points, 291 bands, k·p interpolation between the k-points, spin-polarised): 3.2 min on 16 vCPUs (Intel Xeon).", "r²SCAN+U+rVV10 single point with independent-particle optics (20 atoms, 50 k-points, 1 k-point for the optics, 78 empty bands, spin-polarised): 2.5 min on 16 vCPUs (Intel Xeon).", "Together these used 3.3 vCPU-hours."]}}